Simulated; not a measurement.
{"formula": "Ba2SrWO6", "space_group": "C2/m", "property": "large polarons", "method": {"name": "r²SCAN, by Fröhlich's model and Feynman's solution of it, from the band masses, the Born charges and the vibrations at Γ", "program": "dft", "known_error": "In our tests on six simple semiconductors and halides, the electrons' coupling lay within 20% of the value that follows from measurements in five (listed by Devreese, arXiv:cond-mat/0004497) and was half of it in CuCl (whose measured phonon we took from memory), and holes, edges of d or f bands and compounds of Pb, Bi or Po weren't tested."}, "notes": ["Spin–orbit coupling is left out. Where an edge is made of the levels of W, other than s levels, it can change that carrier's mass severalfold, and the other values change with the mass.", "Masses are in electron masses, at the polar phonons' energy from each band edge, and α is the Fröhlich coupling. The model leaves out short-range forces, which can trap a carrier whatever its α.", "Here k is in the reciprocal vectors of the cell that is given.", "The remaining notes are on the crystal's structure and ground state.", "In a wide-gap oxide of Ti, V, Nb, Ta, Mo or W, the gap in r²SCAN is typically 0 to 15% below the measured edge of absorption, by our tests."], "caution": "Some of these results are doubtful; see the notes after them.", "values": {"electron_frohlich_coupling": 3.07, "electron_polaron_binding_meV": 187, "electron_polaron_mass_m_e": 1.8, "hole_frohlich_coupling": 5.68, "hole_polaron_binding_meV": null, "hole_polaron_mass_m_e": null, "mean_longitudinal_polar_phonon_meV": 58}, "structure": {"cell": {"a": 10.444, "b": 6.036, "c": 6.138, "beta": 125.03}, "sites": [["Ba", "4i", 0.2477, 0, 0.7409], ["Sr", "2a", 0, 0, 0], ["W", "2d", 0, 0.5, 0.5], ["O", "4i", 0.2815, 0, 0.2089], ["O", "8j", 0.0404, 0.2749, 0.3233]], "relaxed_in": "r²SCAN", "starting_structure": "a calculated one from the Materials Project"}, "ground_state": {"method": "r²SCAN", "program": "dft", "energy_above_hull_meV_per_atom": 0, "magnetic_order": "none"}, "notes_on_the_results": {"notes": ["ε∞ is 4.10 and ε₀ is 24.9, and 1/ε∞ − 1/ε₀, as a mean over directions, is 0.203. The longitudinal polar modes that screen most lie between 25 and 86 meV. One mean stands for them only roughly.", "Electrons, at the zone-boundary point k = (1, 0, 0): the conductivity mass is 0.86, and α uses ⟨√m⟩² = 0.92. Summed over the polar modes, α is 3.07, and with a mean phonon of 58 meV the length √(ħ/2mω) is 8.4 Å. The polaron is bound by 187 meV, and its mass is 1.8. By direction and band, the masses run from about 0.62 to 2.1 or more, so one mass stands for them only roughly. Another valley at the zone-boundary point k = (0.5, 0.5, −0.5), 0.08 eV further from the gap, is left out.", "Holes, at the zone-boundary point k = (0, 0, 0.5): the conductivity mass is 2.7, and α uses ⟨√m⟩² = 3.1. Summed over the polar modes, α is 5.68, and with a mean phonon of 58 meV the length √(ħ/2mω) is 4.6 Å. The polaron is bound by 365 meV, and its mass is 30. With the band's anisotropy, the coupling is taken to add to the polaron's mass as α = 6.65 would in a round band. By direction and band, the masses run from about 1.3 to 5.5 or more, so one mass stands for them only roughly. The polaron's binding and mass count as no value, since so strongly coupled a carrier may well trap itself and hop, which a large polaron's model doesn't describe. Another valley at the zone-boundary point k = (1, 0, 0), 0.14 eV further from the gap, is left out."]}, "run_times": {"this_property": ["r²SCAN DFPT Γ-point phonons, permittivity and Born charges with their ground state (10 atoms, 4×4×4 k-mesh, further k-points of its own for the field's response): 24 s on 16 vCPUs (AMD EPYC).", "r²SCAN single point with band energies, 8 runs (10 atoms, 4×4×4 k-mesh): from 9 s (bands at 22 k-points) to 15 s (bands at 105 k-points) on 4 vCPUs, summing to 96 s.", "Together these used 13 vCPU-minutes."]}}